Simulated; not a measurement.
{"formula": "LaPdAu4", "space_group": "F-43m", "property": "orbital make-up of the electronic states", "method": {"name": "r²SCAN, with Löwdin's projections of the states", "program": "our DFT code", "known_error": "In our tests on 61 crystals, our DFT code and VASP agreed within 0.05 eV on a centre and 1 point on a share nine times in ten, but another choice of orbitals often changes a share by 10 to 60% of itself, and typically moves a centre by 0.1 eV, or by 0.3 for an early metal's d and 0.7 for a metal's p."}, "notes": ["Our DFT code projects the states on free atoms' orbitals, made orthogonal by Löwdin's method, and our own script averages over energy, so counts and shares are approximate.", "A shell's centre is the mean energy of the middle 80% of its filled states, over all its element's atoms, and its marks are the means around their 10% and 90% points. Its count includes its share of the bonds, so a formally empty shell has one too.", "Energies are from the Fermi level, and states are counted down to −12 eV, or −17 for La 5d. A shell may have gaps between its marks, so its centre is a mean and needn't be a level. Weight in a distant band can pull a mark far out, and the centre too.", "Densities of states are of both spins, and are converged to about 5%, except beside narrow peaks and in dips. Those at the Fermi level are averaged over about 0.1 eV, so beside a steep edge they take in its tail.", "The d shell of La is wide enough to take in part of the neighbours' states, so its weight in the filled states and at the Fermi level can be too high.", "The f shell of La is empty in the free atom, so its count is mixed in from other states, and its weight in the filled states and at the Fermi level depends much on the projection.", "These states are calculated without spin–orbit coupling, which would split Au 5d."], "caution": "Some of these results are doubtful; see the notes after them.", "values": {"filled_shells": {"La 5d": {"electrons_per_atom": 2.2, "centre_eV": -3.29, "lower_mark_eV": -6.4, "upper_mark_eV": -0.3}, "La 4f": {"electrons_per_atom": 0.2, "centre_eV": -2.88, "lower_mark_eV": -5.9, "upper_mark_eV": -0.3}, "Pd 4d": {"electrons_per_atom": 9.5, "centre_eV": -1.92, "lower_mark_eV": -3.4, "upper_mark_eV": -1.5}, "Au 5d": {"electrons_per_atom": 9.6, "centre_eV": -4.92, "lower_mark_eV": -6.7, "upper_mark_eV": -3.0}}, "states_at_the_fermi_level_per_eV_per_atom": 0.59, "mean_states_per_eV_per_atom_in_ranges_from_the_fermi_level": {"−1.5 to 0 eV": 0.36, "−0.3 to 0 eV": 0.39, "0 to 0.3 eV": 0.62, "0 to 1.5 eV": 0.34}, "shares_at_the_fermi_level_percent": {"La 5d": 36, "Au 5d": 17, "Pd 4d": 4, "La 4f": 3, "the rest": 40}, "states_at_the_fermi_level_per_eV_per_atom_of_its_element": {"La 5d": 1.28, "La 4f": 0.095, "Pd 4d": 0.14, "Au 5d": 0.15}}, "structure": {"cell": {"a": 7.826}, "sites": [["La", "4a", 0, 0, 0], ["Pd", "4c", 0.25, 0.25, 0.25], ["Au", "16e", 0.6242, 0.6242, 0.6242]], "relaxed_in": "r²SCAN", "starting_structure": "a calculated one from the Alexandria database"}, "ground_state": {"method": "r²SCAN", "program": "our DFT code", "energy_above_hull_meV_per_atom": 82, "magnetic_order": "none"}, "notes_on_the_results": {"notes": ["Within 1.5 eV of the Fermi level the density of states, per eV and atom and averaged over about 0.1 eV, is highest (0.82) at −1.45 eV. It stays above half of that from −2.53 to −1.18 eV, which reaches beyond those 1.5 eV. Within 1.5 eV of the Fermi level it is lowest (0.064) at +1.30 eV.", "The rest of the states lies in shells that aren't named, such as most elements' outer s, or in no orbital, as between the atoms. At the Fermi level it is so large that the named shells are a poor description. Most metals' empty p shells aren't projected on, so their neighbours' counts and shares take in part of that weight."]}, "run_times": {"this_property": ["Our DFT code, r²SCAN single point with density of states (6 atoms, 8×8×8 k-mesh, 15×15×15 k-mesh for the density of states): 64 s on 4 vCPUs (Intel Xeon)."]}}